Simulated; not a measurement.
{"formula": "C6H5NO7PbS", "space_group": "P-1", "property": "Bader charges", "method": {"name": "r²SCAN+rVV10, with Bader's analysis of the density", "program": "our DFT code", "known_error": "In our tests on over 100 crystals, our DFT code's and VASP's mean charges of an element differed by 0.01 e in the median, and by about 0.3 e at most, in perchlorates, where our DFT code's match a calculation with all the electrons."}, "notes": ["Sites are numbered by element in the order of the structure's list, and are given only where an element's atoms differ by 0.05 e or more.", "A Bader charge is not an oxidation state: in a salt it's usually smaller, and in an alloy it also counts how the atoms share the space.", "Our own script averages the atoms' charges, and gives any maximum of the density on a bond between two like atoms of a non-metal or metalloid to those atoms.", "The values leave out spin–orbit coupling.", "The remaining notes are on the crystal's structure and ground state.", "The gap in r²SCAN+rVV10 is typically 20 to 30% too narrow, by our tests."], "values": {"mean_charges_e": {"N": 0.29, "H": 0.33, "Pb": 1.55, "C": 0.15, "O": -1.11, "S": 3.37}, "charges_of_unlike_sites_e": {"H1": 0.64, "H2": 0.65, "H3": 0.15, "H4": 0.12, "H5": 0.08, "C1": 0.3, "C2": 0.77, "C3": -0.19, "C4": 0.04, "C5": 0.0, "C6": -0.01, "O1": -1.27, "O2": -1.26, "O3": -1.39, "O4": -0.55, "O5": -0.49, "O6": -1.41, "O7": -1.4}, "mean_basin_volumes_Å3": {"N": 6.7, "H": 4.1, "Pb": 21.7, "C": 10.0, "O": 15.8, "S": 5.1}}, "structure": {"cell": {"a": 5.376, "b": 7.051, "c": 12.454, "alpha": 88.55, "beta": 85.86, "gamma": 74.4}, "sites": [["N", "2i", 0.0007, 0.2231, 0.4827], ["H", "2i", 0.0678, 0.8077, 0.7066], ["H", "2i", 0.1702, 0.0895, 0.2149], ["H", "2i", 0.3124, 0.0819, 0.6387], ["H", "2i", 0.3788, 0.4776, 0.438], ["H", "2i", 0.4214, 0.3421, 0.2554], ["Pb", "2i", 0.2027, 0.6914, 0.943], ["C", "2i", 0.0292, 0.7038, 0.41], ["C", "2i", 0.0879, 0.5568, 0.2006], ["C", "2i", 0.1194, 0.2784, 0.7662], ["C", "2i", 0.1527, 0.2069, 0.6626], ["C", "2i", 0.2406, 0.5451, 0.3801], ["C", "2i", 0.2662, 0.4713, 0.2779], ["O", "2i", 0.0184, 0.8586, 0.7798], ["O", "2i", 0.1128, 0.4876, 0.103], ["O", "2i", 0.1705, 0.1019, 0.9539], ["O", "2i", 0.1786, 0.7102, 0.5775], ["O", "2i", 0.2004, 0.0996, 0.4522], ["O", "2i", 0.4629, 0.3023, 0.8973], ["O", "2i", 0.5039, 0.9836, 0.8133], ["S", "2i", 0.3318, 0.1588, 0.8631]], "relaxed_in": "r²SCAN+rVV10", "starting_structure": "a measured one from the Crystallography Open Database"}, "ground_state": {"method": "r²SCAN+rVV10", "program": "our DFT code", "energy_above_hull_meV_per_atom": 331, "magnetic_order": "none"}, "notes_on_the_results": {"notes": ["The remaining notes are on the crystal's structure and ground state.", "Its volume ends 5% smaller than in the measured structure from which it began. The calculation leaves out thermal and zero-point expansion."]}, "run_times": {"this_property": ["Our DFT code, r²SCAN+rVV10 single point with Bader charges (42 atoms, 96 k-points): 30 s on 16 vCPUs (AMD EPYC)."]}}